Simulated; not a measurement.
{"formula": "AlMoF6", "space_group": "Fm-3m", "property": "infrared spectrum", "method": {"name": "r²SCAN+U (U = 2.7 eV on Mo), from the harmonic vibrations at Γ and the Born charges, with those charges from Berry phases, and with the electronic permittivity in HSE06", "program": "dft", "known_error": "In our tests of r²SCAN on 200 measured infrared and Raman lines of 41 crystals, half of the frequencies were within 1.6% and nine in ten within 7%, soft ones worst, but no intensity was compared with a measurement; none of those tests was on a magnet."}, "notes": ["In our tests HSE06's electronic permittivity was 5% below the measured one in MnO, and 7 to 25% below PBEsol+U's in four oxides.", "By symmetry, the optical modes are A1g + Eg + T2g, seen in Raman spectra alone; 3T1u, seen in infrared spectra alone; and T1g + T2u, seen in neither.", "Only a few kinds of bond are examined in naming a mode's motion, so it may also stretch others.", "The magnetic order has less symmetry than the atoms, and the modes are averaged over its domains, so any splitting that it causes is left out.", "The lines are at their harmonic, transverse frequencies, and a negative one is imaginary. Stability away from Γ wasn't calculated. Intensities are areas, averaged over directions and for a mole of the formula as it's written. A relative one has the largest as 100, and is null where symmetry forbids the line. Only the main shares of the kinetic energy are given.", "The remaining notes are on the crystal's structure and ground state.", "The gap in r²SCAN+U may be too narrow, but a U on Mo or W can also open a gap in a crystal that is really a metal.", "r²SCAN+U can choose the wrong magnetic order, or give one to a crystal that really has none."], "caution": "Some of these results are doubtful; see the notes after them.", "structure": {"cell": {"a": 7.715}, "sites": [["Al", "4a", 0, 0, 0], ["Mo", "4b", 0.5, 0.5, 0.5], ["F", "24e", 0.2333, 0, 0]], "relaxed_in": "r²SCAN+U (U = 2.7 eV on Mo)", "starting_structure": "a calculated one, made by putting other elements into a structure from the Materials Project or the Crystallography Open Database and relaxing it with the learned potential PET-OMat"}, "values": {"infrared_active_lines": 3, "strongest_line_cm-1": null, "as_calculated_for_the_unstable_structure": {"strongest_line_cm-1": 595, "its_intensity_km_per_mol": 2553, "total_intensity_km_per_mol": 3209, "highest_polar_longitudinal_frequency_cm-1": 747, "lines": [{"frequency_cm-1": -67, "symmetry": "T1g", "relative_intensity": null, "raman_active": false, "kinetic_energy": "F 100%", "motion": "turns AlF₆ groups"}, {"frequency_cm-1": 199, "symmetry": "T2u", "relative_intensity": null, "raman_active": false, "kinetic_energy": "F 100%", "motion": "bends AlF₆ groups"}, {"frequency_cm-1": 252, "symmetry": "T1u", "relative_intensity": 22, "raman_active": false, "kinetic_energy": "F 62%, Mo 37%"}, {"frequency_cm-1": 285, "symmetry": "T2g", "relative_intensity": null, "raman_active": true, "kinetic_energy": "F 100%", "motion": "bends AlF₆ groups"}, {"frequency_cm-1": 447, "symmetry": "T1u", "relative_intensity": 4, "raman_active": false, "kinetic_energy": "Al 62%, Mo 20%, F 18%"}, {"frequency_cm-1": 523, "symmetry": "Eg", "relative_intensity": null, "raman_active": true, "kinetic_energy": "F 100%", "motion": "stretches Al–F antisymmetrically"}, {"frequency_cm-1": 595, "symmetry": "T1u", "relative_intensity": 100, "raman_active": false, "kinetic_energy": "F 72%, Al 25%", "motion": "stretches Al–F antisymmetrically"}, {"frequency_cm-1": 702, "symmetry": "A1g", "relative_intensity": null, "raman_active": true, "kinetic_energy": "F 100%", "motion": "stretches Al–F symmetrically"}]}}, "ground_state": {"method": "r²SCAN+U", "program": "dft", "energy_above_hull_meV_per_atom": 25, "magnetic_order": "antiferromagnetic"}, "notes_on_the_results": {"notes": ["No line or strength counts as a value, since the structure is unstable.", "The Born charges, as means over directions and each element's atoms, are 3.42 for Al, 3.25 for Mo and −1.11 for F. A line's dipole needn't follow from the mean Born charges, since their principal values run from −2.13 to −0.60 for F. A flat surface's strongest phonon polariton, at which the permittivity is −1, lies at 698 cm⁻¹.", "An imaginary frequency means that in r²SCAN+U the crystal would distort along that vibration. Moving the atoms along the vibration at 67i cm⁻¹ would lower the space group to I4/m, R-3 or C2/m, or further, depending on how its components are combined."]}, "run_times": {"this_property": ["r²SCAN+U finite-difference Γ-point phonons with their ground state (16 atoms, 36 k-points, spin-polarised): 39 s on 16 vCPUs (AMD EPYC).", "r²SCAN+U single point with Berry-phase polarisation, 9 runs (16 atoms, 75 k-points, spin-polarised): 10 to 22 s each on 4 vCPUs (AMD EPYC), summing to 2.6 min.", "r²SCAN+U single point with Berry-phase polarisation, 2 runs (16 atoms, 75 k-points, spin-polarised): 11 to 15 s each on 16 vCPUs (AMD EPYC).", "HSE06 single point (16 atoms, 18 k-points, spin-polarised): 13 s on 16 vCPUs (AMD EPYC).", "HSE06 DFPT permittivity and Born charges with their ground state (16 atoms, 18 k-points, further k-points of its own for the field's response, spin-polarised): 2.0 min on 16 vCPUs (AMD EPYC).", "Together these used 64 vCPU-minutes."]}}